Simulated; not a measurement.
{"formula": "V3Si", "space_group": "Pm-3n", "property": "relaxed structure and ground state", "method": {"name": "r²SCAN+D3", "program": "dft", "in_general": "The crystal is relaxed with density functional theory in a plane-wave PAW code, using r²SCAN+D3, with spin. That is r²SCAN, a meta-GGA functional, with the D3(BJ) correction for dispersion forces. DFT starts from a learned potential's guess (PET-MAD or PET-OMat) where that lies near the starting structure, and from the starting structure too where the guess goes far. A few collinear magnetic orders are tried wherever a moment survives, and the relaxation keeps the starting symmetry unless such an order lowers it. All this is at 0 K, for perfectly ordered crystals, without zero-point energy, spin–orbit coupling or a Hubbard U. D3 adds an attraction between pairs of atoms, whose strength goes by their elements and their numbers of neighbours. It is used with Becke–Johnson damping and without its three-body term. D4 has one, but its pair terms differ too, since they depend on charges and have other fitted numbers. In the binding between layers, chains or molecules, that difference outweighed the triples in about half of 38 crystals that we compared. For some elements the pairs' strength can change abruptly with the number of neighbours, which put steps of up to 75 meV per atom in the energies of their measured crystals as we scaled the cells. Such steps turned up with Cr, Mn, Fe, Co, Ni, Ge, Mo, Tc, Ru, Pd, In, Sn, W, Re, Tl and Pb, though seldom with some of them.", "caveats": ["In our tests, without D3, r²SCAN made most magnetic metals' net moments too large, a few by over half. A weak moment can be several times too large, and even a large one may not be real."]}, "notes": ["In our tests, without D3, r²SCAN made most magnetic metals' net moments too large, a few by over half. A weak moment can be several times too large, and even a large one may not be real."], "caution": "Some of these results are doubtful; see the notes after them.", "values": {"volume_Å3_per_atom": 12.55, "density_g_per_cm3": 5.98, "formation_energy_eV_per_atom": -0.537, "band_gap_eV": 0.0, "magnetic_order": "ferromagnetic", "net_spin_moment_μB_per_formula_unit": 0.76, "largest_atomic_spin_moment_μB": 0.18}, "structure": {"cell": {"a": 4.648}, "sites": [["V", "6c", 0.25, 0, 0.5], ["Si", "2a", 0, 0, 0]], "relaxed_in": "r²SCAN+D3", "starting_structure": "a measured one from the Crystallography Open Database", "before_relaxation": {"space_group": "Pm-3n", "cell": {"a": 4.732}, "sites": [["V", "6c", 0.25, 0, 0.5], ["Si", "2a", 0, 0, 0]]}}, "measured": ["Measured at an unlisted temperature: a = 4.732 Å (Kitchingman et al., Journal of Applied Crystallography 12, 473, 1979; COD 2300555). The relaxed volume is 5.2% smaller."], "notes_on_the_results": {"notes": ["Relaxed V₃Si: space group Pm-3n, 8 atoms in the primitive cell, 12.55 Å³ per atom, 5.98 g/cm³", "Neighbours: V has 10 V (2 at 2.32 and 8 at 2.85 Å) and 4 Si at 2.60 Å. Si has 12 V at 2.60 Å [icosahedron].", "Formation energy: −0.537 eV per atom, from bcc V (space group Im-3m) and Si (space group Fd-3m).", "Magnetism: undecided, since the lowest states are too close to rank with confidence. One has no moments, and the results here are for another, which is ferromagnetic, with a net moment of 0.76 μB per formula unit (μ₀M = 0.176 T). The moments within atomic spheres, whose radii are about 0.4 of each atom's shortest bond and so grow with it, are V 0.18 μB. DFT often gives a metal weak moments that the real one lacks, so these may not be real.", "This is the lowest state found from ten collinear starts. On the structure relaxed from parallel spins, rougher runs with fewer k-points give the states these energies in meV per V: parallel, 0; no moments, +3.9. With the full k-points, and relaxed only where that promised a gain, the best other state lies 3.9 meV per V higher.", "Band gap (r²SCAN+D3): none, so it is a metal. The density of states at the Fermi level, averaged over about 0.1 eV, is 1.20 per eV per atom. Its spin polarisation is 34%, in favour of the minority spin."]}, "run_times": {"this_calculation": ["r²SCAN+D3 single point, 11 runs (8 atoms): from 3 s (500 k-points, light settings) to 4.7 min (500 k-points, spin-polarised, light settings) on 4 vCPUs, summing to 11 min.", "r²SCAN+D3 single point, 3 runs (16 atoms, spin-polarised, light settings): from 24 s (6×6×6 k-mesh) to 75 s (250 k-points) on 16 vCPUs (AMD EPYC), summing to 2.2 min.", "r²SCAN+D3 relaxation (8 atoms, 500 k-points, spin-polarised, 4 steps): 17 s on 16 vCPUs (AMD EPYC).", "r²SCAN+D3 single point with band energies, 2 runs (8 atoms, 864 k-points, bands at 85 k-points, spin-polarised): 23 to 29 s each on 4 vCPUs (AMD EPYC).", "s-dftd3, D3 dispersion energies at several volumes (8 atoms): 1 s on 4 vCPUs (AMD EPYC).", "Together these used 88 vCPU-minutes."]}}